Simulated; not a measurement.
{"formula": "C12H32O22Yb2", "space_group": "P-1", "property": "magnetic ground state among collinear orders", "method": {"name": "r²SCAN+rVV10", "program": "dft", "known_error": "On compounds of Ce, Yb and the actinides in our tests, it told rightly whether a magnet has a net moment or is an antiferromagnet in 29 of 41, and gave moments to 30 of 43 that have no magnetic order. Its competing phases and elements may have used any of our builds. Put on one zero, their energies agreed within 0.13 meV per atom in nine of ten, but about one magnetic run in fifty ended in another state."}, "notes": ["The formula unit of a net moment is YbH₁₆C₆O₁₁.", "The moments are spins alone, and a site's is that within a sphere whose radius is about 0.4 of its atom's shortest bond.", "The values with spin–orbit coupling rest on a further run, with no atom moved and the spins started along c. All the others leave it out.", "r²SCAN binds trivalent Yb too weakly, by about 0.6 eV for each Yb atom beyond its usual error, and divalent YbCl₂ by 0.4, in our tests against measurement. It also puts Yb's filled 4f levels too high, which narrows the gap of a compound of divalent Yb or closes it.", "This is the lowest state found from 17 collinear starts.", "Beside the open 4f shell of trivalent Ce, Eu or Yb, the gap in r²SCAN+rVV10 usually opens at the 4f levels, and was 4 to 8 times too narrow in our tests on five oxides.", "With spin–orbit coupling a gap in r²SCAN+rVV10 is usually too narrow, so it needn't be nearer the real one than the gap without."], "caution": "Some of these results are doubtful; see the notes after them.", "structure": {"cell": {"a": 6.382, "b": 9.516, "c": 10.291, "alpha": 78.79, "beta": 89.67, "gamma": 69.85}, "sites": [["Yb", "2i", 0.1183, 0.375, 0.1801], ["H", "2i", 0.0254, 0.8354, 0.6269], ["H", "2i", 0.1034, 0.298, 0.6428], ["H", "2i", 0.0942, 0.8519, 0.1547], ["H", "2i", 0.1275, 0.2181, 0.4602], ["H", "2i", 0.2025, 0.0112, 0.6263], ["H", "2i", 0.2343, 0.9818, 0.9573], ["H", "2i", 0.2803, 0.5144, 0.5693], ["H", "2i", 0.3564, 0.1832, 0.6358], ["H", "2i", 0.344, 0.4558, 0.8929], ["H", "2i", 0.3219, 0.6835, 0.1646], ["H", "2i", 0.3548, 0.5737, 0.7652], ["H", "2i", 0.3044, 0.914, 0.4281], ["H", "2i", 0.3622, 0.8404, 0.6479], ["H", "2i", 0.3199, 0.6587, 0.4495], ["H", "2i", 0.3396, 0.9876, 0.2853], ["H", "2i", 0.4419, 0.9051, 0.0877], ["C", "2i", 0.0859, 0.7314, 0.0024], ["C", "2i", 0.2127, 0.7829, 0.0944], ["C", "2i", 0.2925, 0.4749, 0.3763], ["C", "2i", 0.3439, 0.8745, 0.0182], ["C", "2i", 0.3746, 0.5344, 0.4828], ["C", "2i", 0.4954, 0.2119, 0.0702], ["O", "2i", 0.0375, 0.8004, 0.8841], ["O", "2i", 0.025, 0.6162, 0.0448], ["O", "2i", 0.0823, 0.2189, 0.3678], ["O", "2i", 0.087, 0.5297, 0.3376], ["O", "2i", 0.1954, 0.2022, 0.6177], ["O", "2i", 0.2273, 0.9141, 0.5986], ["O", "2i", 0.2656, 0.5139, 0.8057], ["O", "2i", 0.3628, 0.8896, 0.3439], ["O", "2i", 0.4239, 0.3579, 0.0447], ["O", "2i", 0.4221, 0.3709, 0.3219], ["O", "2i", 0.4219, 0.1429, 0.1665]], "relaxed_in": "r²SCAN+rVV10", "starting_structure": "a measured one from the Crystallography Open Database"}, "values": {"magnetic_order": "ferromagnetic", "kind_of_order_is_decided_in_this_method": false, "net_moment_μB_per_formula_unit": 1.0, "magnetisation_T": 0.041, "site_moments_μB": {"Yb": 0.95}, "with_spin_orbit": {"sizes_of_spin_moments_μB": {"Yb": 0.87}, "net_spin_moment_μB_per_formula_unit": 0.92}, "without_it_on_the_same_k_points": {"sizes_of_spin_moments_μB": {"Yb": 0.95}, "net_spin_moment_μB_per_formula_unit": 1.0}}, "ground_state": {"method": "r²SCAN+rVV10", "program": "dft", "energy_above_hull_meV_per_atom": 57}, "notes_on_the_results": {"notes": ["The lowest orders that were compared lie within 1 meV per magnetic atom of each other, so in this method the crystal would order only below about 10 K, if at all, unless other pairs of spins couple more strongly.", "Its volume ends 6% smaller than in the measured structure from which it began. The calculation leaves out thermal and zero-point expansion.", "The magnetic order is undecided, since the lowest states are too close to rank with confidence. One of them has opposed spins and no net moment, and the values are for another."]}}